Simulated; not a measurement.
{"formula": "CaAlF5", "space_group": "P2_1/c", "property": "band gap", "method": {"name": "HSE06, without phonons or spin–orbit coupling, but for the values that name the coupling", "program": "dft"}, "structure": {"cell": {"a": 5.334, "b": 9.83, "c": 7.305, "beta": 109.8}, "sites": [["Ca", "4e", 0.0297, 0.0199, 0.2552], ["Al", "4e", 0.3952, 0.247, 0.5996], ["F", "4e", 0.1182, 0.1265, 0.5562], ["F", "4e", 0.1518, 0.1184, 0.0089], ["F", "4e", 0.3418, 0.6383, 0.3616], ["F", "4e", 0.3634, 0.212, 0.341], ["F", "4e", 0.3879, 0.6092, 0.8159]], "relaxed_in": "r²SCAN", "starting_structure": "a calculated one from the Materials Project"}, "values": {"band_gap_eV": 9.64, "gap_type": "direct", "valence_top_at": "Γ", "conduction_bottom_at": "Γ", "least_direct_gap_eV": 9.64, "band_gap_with_spin_orbit_eV": 9.64}, "ground_state": {"method": "r²SCAN", "program": "dft", "energy_above_hull_meV_per_atom": 7, "band_gap_eV": 8.22, "magnetic_order": "none"}, "notes_on_the_results": {"notes": ["Spin–orbit coupling doesn't change the gap in r²SCAN on this structure, and so is taken not to change HSE06's."], "on_the_method": {"known_error": "In our tests on 19 halides to which it gave over 6 eV, HSE06 was 2 eV narrower than the measured gap on average."}}, "run_times": {"this_property": ["HSE06 single point (28 atoms, 18 k-points): 16 s on 16 vCPUs (AMD EPYC).", "r²SCAN+SOC single point with band energies (28 atoms, 36 k-points, with a search for the band edges over many further k-points): 20 s on 16 vCPUs (AMD EPYC).", "Together these used 9.6 vCPU-minutes.", "Of these, the runs added for a study of the band edges with spin–orbit coupling (methods run: r²SCAN+SOC) used 5.3 vCPU-minutes.", "A calculation may also rest on runs that weren't added for it."]}}